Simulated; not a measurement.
{"title": "On fluorinated bixbyite In₂O₃(111), with 3.4 F per nm², one In atom takes 2 NMe₂ in exchange for the surface's halide", "sort": "ligand exchange", "process": "A model of a step in thermal atomic layer etching. Materials and reagents are varied systematically, so this pair needn't be a known or workable etch.", "surface": "fluorinated bixbyite In₂O₃(111), with 3.4 F per nm². The reacting atom is one of the top In atoms, chosen for its bonds to F. It starts with 3 O and 3 F as neighbours, of which no F is terminal.", "notation": "Each energy is that of its equation's right side less the left, so it's negative where energy is released. What isn't in square brackets is a gas. NMe₂ is dimethylamide.", "series": [{"series": "On fluorides and fluorinated surfaces, a metal atom takes 2 NMe₂ in exchange for the surface's halide", "what_changes": "the surface", "here": "fluorinated bixbyite In₂O₃(111), with 3.4 F per nm²"}, {"series": "On fluorinated bixbyite In₂O₃(111), with 3.4 F per nm², one In atom takes 2 of an anionic ligand in exchange for the surface's halide", "what_changes": "the ligand", "here": "NMe₂"}, {"series": "On fluorinated bixbyite In₂O₃(111), with 3.4 F per nm², one In atom takes one NMe₂ after another", "what_changes": "their number", "here": 2}], "method": {"slab": "The slab was cut from the bulk crystal, with 3 trilayers, of which the lowest is held. Some of the top layer's O were each exchanged for two F, at places that were sought with the learned potential PET-MAD and ranked in r²SCAN+rVV10. Its back has the same ending, which is held too. For this record DFT relaxed all but the 43 held atoms of the slab's 126 (In₄₈O₆₆F₁₂), in a periodic cell of 14.32 by 14.32 Å at 120° (1.78 nm²) that is 27.5 Å high.", "dft": "Plane-wave PAW DFT in our DFT code, with a cutoff of 570 eV (around which the plane waves fade out), a 2×2 mesh of k-points shifted from Γ by 0.5 and 0.5 of a step, Gaussian smearing of 0.02 eV and a dipole correction. Each gas is one molecule in a box, at the same cutoff. Structures were converged on r²SCAN+rVV10's own forces, to 0.03 eV/Å unless a doubt says otherwise, by our optimiser, in which a learned potential only chooses the next point. Each energy is then a single point with a search for lower electronic states, magnetic ones included. The values in HSE06-D3(BJ), rev-vdW-DF2, RPBE and ωB97M-V are such single points on r²SCAN+rVV10's structures, and not those methods' own minima or saddles. RPBE has no dispersion term, so can put a state that dispersion binds, as it does a large adsorbed molecule, far too high.", "search": "Each changed surface was searched with the potential PET-MAD-S 1.6, learned from r²SCAN without spin, with D3(BJ) added, in 144 to 576 relaxations from random starts, short hot dynamics, ligands placed anew and hops of anions. Only forms in which every ligand is whole and bonded to the reacting atom, and no other metal atom has moved by over 1.6 Å, were counted. Those counts include a deeper search, from new starts and with more moves of anions, for the surface with 2 NMe₂ on its In atom and 2 F fewer and the surface without its In atom and 3 F. The vacancy was also searched without the limit on moves, which gained 0.1 eV at most. Molecules' shapes and spins were searched with the learned potential OrbMol-v2. DFT relaxed the lowest one or few of each, and its own lowest is given. A lower form may exist."}, "known_errors": ["This sort missed our check against the temperatures at which chlorosilanes and TiCl₄ begin to etch fluoride powders, which tests only an order. Over 17 cases, the energy of an atom's whole removal from one flat face in r²SCAN+rVV10 put 28 of 38 like pairs (74%) in the measured order, where the mark was 75% and chance gives 50%. Those cases rest on seven slabs, and no other ligand or sort of surface was tested.", "A search with twice the effort and another seed led DFT to a form of one of the changed surfaces over 0.1 eV lower in 11 of 46 repeated cases (by up to 1.33 eV). Those repeats were made without any deeper search. On halides, slabs with 1.5 to 2.1 times the atoms changed 12 cases' energies by 0.076 eV on average (2.1% of their mean size), and by at most 0.22. VASP, on the same structures and where it found the same total moments, changed 26 cases' energies by 0.035 eV on average (1.3% of their mean size), and by at most 0.18. A finer k-mesh changed 24 cases' energies by 0.007 eV on average (0.2% of their mean size), and by at most 0.08.", "With two or more ligands on the atom, one search alone can miss a far lower form. ", "Molecules and crystals passed our check of the changes between like cases, against measured or tabulated enthalpies, which include the vibrations that these energies lack. r²SCAN+rVV10's mean errors, with their shares of the enthalpies' mean size, were 0.17 eV (5%) for 19 sublimations of halides, 0.10 eV (9%) for 13 gaseous dimers and adducts, 0.31 eV (33%) for 9 gas reactions that each exchange two to four F for Cl (half of it from InF₃ alone) and 0.33 eV (35%) for 4 reactions that form gaseous acetylacetonates. In the first two groups its values mostly lie above the enthalpies. On r²SCAN+rVV10's structures the four shares were 4, 8, 50 and 52% in HSE06-D3(BJ); 11, 10, 39 and 46% in rev-vdW-DF2; 43, 42, 41 and 53% in RPBE; 4, 5, 35 and 24% in ωB97M-V.", "Energies are electronic ones, extrapolated to no smearing, with no zero-point, thermal or entropy terms and no spin–orbit coupling. They hold for this slab and coverage, and the slab's size wasn't varied for this case.", "These are differences between minima. No barrier was calculated, nor any decomposition of the ligands, and each gas is the one written molecule, though some would condense or form larger ones."], "values": [{"quantity": "energy to take up the last ligand from its acid", "definition": "[the surface with 1 NMe₂ on its In atom and 1 F fewer] + HNMe₂ → [the surface with 2 NMe₂ on its In atom and 2 F fewer] + HF", "eV": {"r²SCAN+rVV10": 1.18, "HSE06-D3(BJ)": 1.02, "rev-vdW-DF2": 1.1, "RPBE": 1.79, "ωB97M-V": 1.12}, "agreement": "The 4 methods with dispersion agree on the sign, and span 0.16 eV, or 14% of r²SCAN+rVV10's value. RPBE, without dispersion, has the same sign as r²SCAN+rVV10."}, {"quantity": "energy for the atom to leave with its ligands", "definition": "[the surface with 2 NMe₂ on its In atom and 2 F fewer] → [the surface without its In atom and 3 F] + InF(NMe₂)₂", "eV": {"r²SCAN+rVV10": 5.63, "HSE06-D3(BJ)": 5.34, "rev-vdW-DF2": 4.56, "RPBE": 1.9, "ωB97M-V": 5.75}, "agreement": "The 4 methods with dispersion agree on the sign, and span 1.19 eV, or 21% of r²SCAN+rVV10's value. RPBE, without dispersion, has the same sign as r²SCAN+rVV10."}, {"quantity": "energy for the atom to leave as its plain halide", "definition": "[the starting surface] → [the surface without its In atom and 3 F] + InF₃", "eV": {"r²SCAN+rVV10": 6.65, "HSE06-D3(BJ)": 6.17, "rev-vdW-DF2": 5.54, "RPBE": 3.88, "ωB97M-V": 6.68}, "agreement": "The 4 methods with dispersion agree on the sign, and span 1.14 eV, or 17% of r²SCAN+rVV10's value. RPBE, without dispersion, has the same sign as r²SCAN+rVV10."}, {"quantity": "energy of the whole removal from this site", "definition": "[the starting surface] + 2 HNMe₂ → [the surface without its In atom and 3 F] + InF(NMe₂)₂ + 2 HF", "eV": {"r²SCAN+rVV10": 7.61, "HSE06-D3(BJ)": 7.01, "rev-vdW-DF2": 6.37, "RPBE": 5.01, "ωB97M-V": 7.63}, "agreement": "The 4 methods with dispersion agree on the sign, and span 1.26 eV, or 17% of r²SCAN+rVV10's value. RPBE, without dispersion, has the same sign as r²SCAN+rVV10."}, {"quantity": "dimerisation energy of the product", "definition": "2 InF(NMe₂)₂ → (InF(NMe₂)₂)₂", "eV": {"r²SCAN+rVV10": -2.37, "HSE06-D3(BJ)": -2.26, "rev-vdW-DF2": -2.04, "RPBE": -1.33, "ωB97M-V": -2.42}, "agreement": "The 4 methods with dispersion agree on the sign, and span 0.38 eV, or 16% of r²SCAN+rVV10's value. RPBE, without dispersion, has the same sign as r²SCAN+rVV10."}, {"quantity": "energy to take up the last ligand from another reagent", "definition": "[the surface with 1 NMe₂ on its In atom and 1 F fewer] + Ga(NMe₂)₃ → [the surface with 2 NMe₂ on its In atom and 2 F fewer] + GaF(NMe₂)₂", "eV": {"r²SCAN+rVV10": 0.45, "HSE06-D3(BJ)": 0.34, "rev-vdW-DF2": 0.4, "RPBE": 0.88, "ωB97M-V": 0.42}, "agreement": "The 4 methods with dispersion agree on the sign, and span 0.11 eV, or 24% of r²SCAN+rVV10's value. RPBE, without dispersion, has the same sign as r²SCAN+rVV10."}, {"quantity": "energy of the whole removal from this site by that reagent", "definition": "[the starting surface] + 2 Ga(NMe₂)₃ → [the surface without its In atom and 3 F] + InF(NMe₂)₂ + 2 GaF(NMe₂)₂", "eV": {"r²SCAN+rVV10": 6.14, "HSE06-D3(BJ)": 5.65, "rev-vdW-DF2": 4.98, "RPBE": 3.19, "ωB97M-V": 6.23}, "agreement": "The 4 methods with dispersion agree on the sign, and span 1.25 eV, or 20% of r²SCAN+rVV10's value. RPBE, without dispersion, has the same sign as r²SCAN+rVV10."}], "notes": ["In the search for the surface with 2 NMe₂ on its In atom and 2 F fewer, the learned potential met a form 0.86 eV below its own lowest, in which a ligand broke up or bonded to another atom than a metal's, and which DFT didn't calculate. That form was passed over, so the state may be metastable."], "states": {"about": "All of these are r²SCAN+rVV10's, unless a key names another method. An atom's number is its place in the cell, and a bonded neighbour is any atom within about 1.3 times the sum of the covalent radii. A slab's gap and edges are those of the whole thin slab at its k-points, surface states and underside included, so they aren't the material's own. Those points omit Γ, so they can overstate even the slab's gap, and serve only to compare states. Where a molecule has no bound empty level, its LUMO is a state of its box. The dipole is the whole cell's, and is positive where its positive end is on top. Numbers differ from state to state. Positions are those of the reacting atom, its ligands and their bonded neighbours, or of the atoms around a vacancy, with the vacuum along +z.", "each": [{"state": "the starting surface", "formula": "In₄₈O₆₆F₁₂", "bonded_neighbours_Å": {"In102": "O85 2.11, O86 2.11, O84 2.11, F122 2.22, F123 2.22, F121 2.22"}, "bonds_that_tie_it_to_the_surface_Å": {"In102": [2.11, 2.11, 2.11, 2.22, 2.22, 2.22]}, "bader_charges_e": {"In102": 2.03}, "gap_eV": {"r²SCAN+rVV10": 1.99, "HSE06-D3(BJ)": 2.96}, "band_edges_from_the_vacuum_eV": {"r²SCAN+rVV10": {"highest_filled": -7.25, "lowest_empty": -5.26}, "HSE06-D3(BJ)": {"highest_filled": -7.94, "lowest_empty": -4.98}}, "dipole_e_Å": 0.04, "positions_Å": "O84 15.99 0.97 12.30; O85 14.33 -1.93 12.30; O86 12.65 0.96 12.30; In102 14.32 0.00 13.16; F121 14.38 1.89 14.32; F122 12.66 -0.89 14.32; F123 15.92 -0.99 14.32"}, {"state": "the surface with 1 NMe₂ on its In atom and 1 F fewer", "formula": "In₄₈C₂H₆NO₆₆F₁₁", "other_starts_relaxed_by_dft_lie_higher_by_eV": [0.0, 0.41], "bonded_neighbours_Å": {"In102": "O85 2.13, O86 2.14, O84 2.16, N126 2.27, F121 2.27, F122 2.29"}, "bonds_that_tie_it_to_the_surface_Å": {"In102": [2.13, 2.14, 2.16, 2.27, 2.29]}, "ligands'_bonds_to_metal_atoms_Å": ["NMe₂: N126–In102 2.27, N126–In110 2.27"], "rise_from_its_starting_place_Å": 0.18, "bader_charges_e": {"In102": 1.94, "N126": -1.17, "sum over the ligands": -0.45}, "gap_eV": {"r²SCAN+rVV10": 1.75, "HSE06-D3(BJ)": 2.65}, "dipole_e_Å": 0.41}, {"state": "the surface with 2 NMe₂ on its In atom and 2 F fewer", "formula": "In₄₈C₄H₁₂N₂O₆₆F₁₀", "other_starts_relaxed_by_dft_lie_higher_by_eV": [0.19, 0.19], "bonded_neighbours_Å": {"In102": "O85 2.17, O86 2.17, O84 2.25, F121 2.27, N125 2.31, N134 2.45"}, "bonds_that_tie_it_to_the_surface_Å": {"In102": [2.17, 2.17, 2.25, 2.27]}, "ligands'_bonds_to_metal_atoms_Å": ["NMe₂: N125–In102 2.31, N125–In110 2.24", "NMe₂: N134–In102 2.45, N134–In111 2.18"], "rise_from_its_starting_place_Å": 0.37, "bader_charges_e": {"In102": 1.88, "N125": -1.17, "N134": -1.17, "sum over the ligands": -0.97}, "gap_eV": {"r²SCAN+rVV10": 1.35, "HSE06-D3(BJ)": 2.21}, "band_edges_from_the_vacuum_eV": {"r²SCAN+rVV10": {"highest_filled": -5.96, "lowest_empty": -4.61}, "HSE06-D3(BJ)": {"highest_filled": -6.55, "lowest_empty": -4.34}}, "dipole_e_Å": 0.64, "positions_Å": "O84 15.97 0.82 12.42; O85 14.21 -1.92 12.36; O86 12.74 0.98 12.39; In102 14.24 -0.10 13.53; In110 15.88 -3.08 13.50; In111 10.85 0.23 13.50; F121 14.55 1.96 14.46; N125 15.54 -1.39 14.94; C126 14.85 -2.06 16.05; C127 16.70 -0.71 15.55; H128 14.05 -2.70 15.69; H129 14.45 -1.33 16.76; H130 15.56 -2.70 16.59; H131 17.01 0.20 15.02; H132 17.56 -1.37 15.67; H133 16.43 -0.33 16.54; N134 12.31 -0.33 15.02; C135 12.39 0.72 16.06; C136 11.77 -1.52 15.72; H137 12.64 1.68 15.64; H138 13.15 0.46 16.80; H139 11.43 0.82 16.58; H140 11.78 -2.43 15.12; H141 10.73 -1.35 16.02; H142 12.34 -1.74 16.63"}, {"state": "HNMe₂", "formula": "C₂H₇N", "bonded_neighbours_Å": {"H1": "N2 1.01"}, "bader_charges_e": {"H1": 0.34, "N2": -1.03}}, {"state": "HF", "formula": "HF", "bonded_neighbours_Å": {"H1": "F2 0.92"}, "bader_charges_e": {"H1": 0.72, "F2": -0.72}}, {"state": "the surface without its In atom and 3 F", "formula": "In₄₇O₆₆F₉", "other_starts_relaxed_by_dft_lie_higher_by_eV": [0.38, 0.4, 0.47], "bonded_neighbours_Å": {"O86": "In110 2.06, In61 2.08, In100 2.13", "O85": "In109 2.06, In59 2.08, In101 2.13", "O84": "In108 2.06, In60 2.08, In99 2.13", "F120": "In110 2.12, In101 2.21", "F121": "In109 2.12, In99 2.21", "In110": "O86 2.06, O92 2.15, O89 2.15, O117 2.16, F120 2.12", "In109": "O85 2.06, O91 2.15, O88 2.15, O119 2.16, F121 2.12", "In108": "O84 2.06, O90 2.15, O87 2.15, O118 2.16, F122 2.12"}, "gap_eV": {"r²SCAN+rVV10": 1.71, "HSE06-D3(BJ)": 2.71}, "dipole_e_Å": 0.43, "positions_Å": "O84 16.06 0.93 12.23; O85 14.26 -1.97 12.23; O86 12.65 1.04 12.23; In108 16.14 2.71 13.27; In109 15.75 -2.93 13.27; In110 11.07 0.22 13.27; F120 12.13 -1.15 14.48; F121 16.41 -1.32 14.48"}, {"state": "InF(NMe₂)₂", "formula": "InC₄H₁₂N₂F", "bonded_neighbours_Å": {"In1": "F2 1.97, N3 2.01, N12 2.01"}, "bader_charges_e": {"In1": 1.65, "F2": -0.75, "N3": -1.19, "N12": -1.19}, "homo_lumo_gap_eV": {"r²SCAN+rVV10": 2.91, "HSE06-D3(BJ)": 3.81}, "positions_Å": "In1 9.34 7.87 9.57; F2 8.38 7.52 11.26; N3 7.99 8.03 8.08; C4 6.62 8.34 8.44; C5 8.35 8.53 6.77; H6 5.93 7.85 7.73; H7 6.40 9.42 8.40; H8 6.39 7.98 9.44; H9 7.70 8.08 6.01; H10 9.38 8.27 6.52; H11 8.25 9.62 6.68; N12 11.28 7.41 9.81; C13 12.29 7.79 8.84; C14 11.81 7.36 11.16; H15 11.87 7.80 7.83; H16 13.11 7.06 8.85; H17 12.73 8.78 9.03; H18 12.25 8.31 11.48; H19 12.59 6.60 11.22; H20 11.02 7.10 11.87"}, {"state": "InF₃", "formula": "InF₃", "bonded_neighbours_Å": {"In1": "F4 1.92, F3 1.92, F2 1.92"}, "bader_charges_e": {"In1": 2.05, "F4": -0.68}}, {"state": "(InF(NMe₂)₂)₂", "formula": "In₂C₈H₂₄N₄F₂", "other_starts_relaxed_by_dft_lie_higher_by_eV": [0.06], "bonded_neighbours_Å": {"In1": "F2 1.98, N12 2.03, N23 2.22, N3 2.23", "In21": "F22 2.00, N32 2.04, N23 2.19, N3 2.20"}, "bader_charges_e": {"In1": 1.73, "In21": 1.72, "F22": -0.76, "N32": -1.17}}, {"state": "Ga(NMe₂)₃", "formula": "GaC₆H₁₈N₃", "bonded_neighbours_Å": {"Ga1": "N11 1.81, N20 1.81, N2 1.81"}, "bader_charges_e": {"Ga1": 1.65, "N20": -1.27}}, {"state": "GaF(NMe₂)₂", "formula": "GaC₄H₁₂N₂F", "bonded_neighbours_Å": {"Ga1": "F2 1.76, N3 1.79, N12 1.79"}, "bader_charges_e": {"Ga1": 1.75, "F2": -0.75, "N12": -1.28}}]}, "run_times": ["r²SCAN+rVV10 relaxation in our DFT code, with the learned potential PET-MAD choosing the steps, 15 runs (122 to 142 atoms): 87 to 414 s each on 16 vCPUs (AMD EPYC, Intel Xeon).", "r²SCAN+rVV10 single point in our DFT code, with a search for lower electronic states, 15 runs (122 to 142 atoms): 194 to 855 s each on 16 vCPUs (AMD EPYC, Intel Xeon).", "search for low forms with the learned potential PET-MAD and D3(BJ), 7 runs (122 to 142 atoms): 928 to 3,980 s each on 16 vCPUs (AMD EPYC, Intel Xeon).", "search for low forms with the learned potential PET-MAD and D3(BJ) (126 atoms): 1,986 s on 32 vCPUs (AMD EPYC).", "rev-vdW-DF2 single point in our DFT code, with a search for lower electronic states, 5 runs (122 to 142 atoms): 163 to 359 s each on 16 vCPUs (AMD EPYC).", "RPBE single point in our DFT code, with a search for lower electronic states, 5 runs (122 to 142 atoms): 143 to 189 s each on 16 vCPUs (AMD EPYC).", "HSE06-D3(BJ) single point in our DFT code, with a search for lower electronic states, 4 runs (122 to 142 atoms): 30 to 42 s each on one H200.", "ωB97M-V single point in our DFT code, with a search for lower electronic states, 4 runs (122 to 142 atoms): 99 to 118 s each on one H200.", "search for a molecule's low forms with the learned potential OrbMol-v2, 7 runs (2 to 39 atoms): 16 to 255 s each on 8 vCPUs (AMD EPYC, Intel Xeon).", "r²SCAN+rVV10 relaxation of a molecule in our DFT code, with the learned potential OrbMol-v2 choosing the steps, 8 runs (2 to 40 atoms): 12 to 123 s each on 16 vCPUs (AMD EPYC).", "r²SCAN+rVV10 single point of a molecule in our DFT code, with a search for lower electronic states, 3 runs (2 to 10 atoms): 32 to 39 s each on 8 vCPUs (AMD EPYC).", "rev-vdW-DF2 single point of a molecule in our DFT code, with a search for lower electronic states, 3 runs (2 to 10 atoms): 18 to 26 s each on 8 vCPUs (AMD EPYC).", "RPBE single point of a molecule in our DFT code, with a search for lower electronic states, 3 runs (2 to 10 atoms): 9 to 13 s each on 8 vCPUs (AMD EPYC).", "HSE06-D3(BJ) single point of a molecule in our DFT code, with a search for lower electronic states, 3 runs (2 to 10 atoms): 19 to 29 s each on 8 vCPUs (AMD EPYC).", "ωB97M-V single point of a molecule in our DFT code, with a search for lower electronic states, 3 runs (2 to 10 atoms): 58 to 83 s each on 8 vCPUs (AMD EPYC).", "HSE06-D3(BJ) single point in our DFT code, with a search for lower electronic states (122 atoms): 34 s on one H100.", "ωB97M-V single point in our DFT code, with a search for lower electronic states (122 atoms): 114 s on one H100.", "r²SCAN+rVV10 single point of a molecule in our DFT code, with a search for lower electronic states, 5 runs (20 to 40 atoms): 36 to 90 s each on 16 vCPUs (AMD EPYC, Intel Xeon).", "rev-vdW-DF2 single point of a molecule in our DFT code, with a search for lower electronic states, 4 runs (20 to 40 atoms): 24 to 89 s each on 16 vCPUs (AMD EPYC, Intel Xeon).", "RPBE single point of a molecule in our DFT code, with a search for lower electronic states, 4 runs (20 to 40 atoms): 14 to 34 s each on 16 vCPUs (AMD EPYC).", "HSE06-D3(BJ) single point of a molecule in our DFT code, with a search for lower electronic states, 4 runs (20 to 40 atoms): 10 to 15 s each on one H200.", "ωB97M-V single point of a molecule in our DFT code, with a search for lower electronic states, 4 runs (20 to 40 atoms): 17 to 29 s each on one H200."]}